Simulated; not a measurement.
{"formula": "BaMoN3", "space_group": "C2/m", "property": "large polarons", "method": {"name": "r²SCAN, by Fröhlich's model and Feynman's solution of it, from the band masses, the Born charges and the vibrations at Γ", "program": "dft", "known_error": "In our tests on six simple semiconductors and halides, the electrons' coupling lay within 20% of the value that follows from measurements in five (listed by Devreese, arXiv:cond-mat/0004497) and was half of it in CuCl (whose measured phonon we took from memory), and holes, edges of d or f bands and compounds of Pb, Bi or Po weren't tested."}, "notes": ["Masses are in electron masses, at the polar phonons' energy from each band edge, and α is the Fröhlich coupling. The model leaves out short-range forces, which can trap a carrier whatever its α.", "Here k is in the reciprocal vectors of the cell that is given."], "caution": "Some of these results are doubtful; see the notes after them.", "structure": {"cell": {"a": 13.652, "b": 3.895, "c": 6.54, "beta": 105.31}, "sites": [["Ba", "4i", 0.1051, 0, 0.3149], ["Mo", "4i", 0.3388, 0, 0.1214], ["N", "4i", 0.1886, 0, 0.9846], ["N", "4i", 0.3534, 0, 0.3976], ["N", "4i", 0.4705, 0, 0.0646]], "relaxed_in": "r²SCAN", "starting_structure": "a calculated one from the Alexandria database"}, "values": {"electron_frohlich_coupling": 2.5, "electron_polaron_binding_meV": 112, "electron_polaron_mass_m_e": null, "hole_frohlich_coupling": 1.77, "hole_polaron_binding_meV": 83, "hole_polaron_mass_m_e": 2.6, "mean_longitudinal_polar_phonon_meV": 46}, "ground_state": {"method": "r²SCAN", "program": "dft", "energy_above_hull_meV_per_atom": 68, "magnetic_order": "none"}, "notes_on_the_results": {"notes": ["ε∞ is 10.12 and ε₀ is 34.5, and 1/ε∞ − 1/ε₀, as a mean over directions, is 0.0709. The longitudinal polar modes that screen most lie between 7 and 111 meV. One mean stands for them only roughly.", "Electrons, at a point near k = (0.33, 0, 0.19): the conductivity mass is 2.3, and α uses ⟨√m⟩² = 3.2. Summed over the polar modes, α is 2.50, and with a mean phonon of 43 meV the length √(ħ/2mω) is 5.3 Å. The polaron is bound by 112 meV, and its mass is 5.0. With the band's anisotropy, the coupling adds to the polaron's mass, to first order, as α = 3.78 would in a round band. By direction and band, the masses run from about 0.75 to 13 or more, so one mass stands for them only roughly. So heavy a carrier, with so short a length, may really be a small polaron, which this model doesn't describe. The band is no ellipsoid, and by a rough estimate its warping could change the polaron's mass by over a fifth. So the polaron's mass counts as no value.", "Holes, at a point near k = (0.34, 0, −0.1): the conductivity mass is 1.9, and α uses ⟨√m⟩² = 1.7. Summed over the polar modes, α is 1.77, and with a mean phonon of 46 meV the length √(ħ/2mω) is 7.0 Å. The polaron is bound by 83.4 meV, and its mass is 2.6. Another valley at the zone-boundary point k = (0.5, 0.5, −0.5), 0.15 eV further from the gap, is left out.", "Each band within 0.12 eV of an edge is calculated out to 0.4 Å⁻¹ from it, and interpolated smoothly between the calculated directions. The conductivity mass is from the carriers' mean squared speed in those bands, by Boltzmann's weights. Their kT is set to two fifths of the phonons' energy, so that a parabolic band's current would be carried at that energy.", "For the coupling and the range of masses, a band is taken as a parabola in each direction, which understates α and the polaron's mass where it flattens further out. Where it doesn't reach the phonons' energy, the parabola is fitted where it comes nearest to that, and is rough. In the coupling, a split-off band counts by its Boltzmann factor at 300 K, or is left out if it's over 0.04 eV away and flat in some direction. A polaron's mass is the conductivity mass times the factor that Feynman's whole solution gives for the ellipsoid that best fits its band.", "With so narrow a calculated gap, ε∞ and a light band's mass can be far off, and the polarons' values with them.", "The remaining notes are on the crystal's structure and ground state.", "At its size, the gap in r²SCAN is typically 20 to 40% too narrow, by our tests, and can be under half the real one."]}, "run_times": {"this_property": ["r²SCAN DFPT Γ-point phonons, permittivity and Born charges with their ground state (10 atoms, 240 k-points, further k-points of its own for the field's response): 91 s on 16 vCPUs (Intel Xeon).", "r²SCAN DFPT Γ-point phonons with their ground state (10 atoms, 972 k-points): 2.4 min on 16 vCPUs (Intel Xeon).", "r²SCAN single point with band energies, 2 runs (10 atoms, 128 k-points, bands at 197 k-points): 8 to 10 s each on 16 vCPUs (Intel Xeon).", "r²SCAN single point with band energies, 5 runs (10 atoms, 128 k-points): from 8 s (bands at 7 k-points) to 12 s (bands at 1 k-point) on 4 vCPUs (Intel Xeon), summing to 49 s.", "r²SCAN single point with band energies (10 atoms, 128 k-points, bands at 197 k-points): 23 s on 4 vCPUs (Intel Xeon).", "Together these used 72 vCPU-minutes."]}}